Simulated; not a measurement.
{"formula": "YPu3N4", "space_group": "Cmmm", "property": "magnetic ground state among collinear orders", "method": {"name": "r²SCAN", "program": "dft", "known_error": "On compounds of Ce, Yb and the actinides in our tests, it told rightly whether a magnet has a net moment or is an antiferromagnet in 29 of 41, and gave moments to 30 of 43 that have no magnetic order."}, "notes": ["The moments are spins alone, and a site's is that within a sphere whose radius is about 0.4 of its atom's shortest bond.", "A label such as Pu1 counts that element's sites, in the structure's order.", "The values with spin–orbit coupling rest on a further run, with no atom moved and the spins started along c. All the others leave it out. A small change in an actinide's spin doesn't show that the coupling matters little.", "The polarisation is averaged over about 0.1 eV.", "A partly filled 5f shell has several states in r²SCAN, and a calculation can end in one that is up to 0.1 eV per atom above the lowest, with another gap and another ranking of the magnetic orders. In our tests, r²SCAN's volumes for metals with moments on plutonium ran from 6% too small to 10% too large.", "The moments on plutonium are the spins alone, without the orbital moment, which opposes the spin and is usually as large or larger. The real moments on plutonium, and their order, may be quite different, and in many such metals they vanish. With five 5f electrons plutonium's real moment is about 1 μB at most, and with six it is zero, so a larger spin here doesn't mean a larger real moment.", "The fillings of the 5f orbitals in these states weren't compared, so some of the difference between them may not be a coupling of the spins.", "DFT can miss strong correlation in the 5f bands of plutonium, so the real states at the Fermi level may be quite different.", "r²SCAN can give a metal moments that are too large, or that the real one lacks, and can choose the wrong order."], "caution": "Some of these results are doubtful; see the notes after them.", "values": {"magnetic_order": "ferromagnetic", "kind_of_order_is_decided_in_this_method": true, "net_moment_μB_per_formula_unit": 14.71, "magnetisation_T": 1.42, "site_moments_μB": {"Y": 0.06, "Pu1": 4.33, "Pu2": 4.26, "N1": -0.14, "N2": -0.22}, "spin_polarisation_at_fermi_level_percent": 71, "with_spin_orbit": {"sizes_of_spin_moments_μB": {"Pu": 4.04, "N": 0.16}, "net_spin_moment_μB_per_formula_unit": 13.89}, "without_it_on_the_same_k_points": {"sizes_of_spin_moments_μB": {"Pu": 4.28, "N": 0.18}, "net_spin_moment_μB_per_formula_unit": 14.76}, "list_of_orders": [{"order": "parallel spins", "energy_meV_per_magnetic_atom": 0}, {"order": "spins opposed in none of the Pu2–Pu2 pairs at 3.49 Å, none of the Pu1–Pu1 pairs at 3.49 Å, half of the Pu1–Pu2 pairs at 3.50 Å and 1/3 of the Pu2–Pu2 pairs at 4.95 Å", "energy_meV_per_magnetic_atom": 57}, {"order": "spins opposed in 1/4 of the Pu2–Pu2 pairs at 3.49 Å, half of the Pu1–Pu1 pairs at 3.49 Å, 1/4 of the Pu1–Pu2 pairs at 3.50 Å and half of the Pu2–Pu2 pairs at 4.95 Å", "energy_meV_per_magnetic_atom": 81}, {"order": "spins opposed in half of the Pu2–Pu2 pairs at 3.49 Å, all of the Pu1–Pu1 pairs at 3.49 Å, half of the Pu1–Pu2 pairs at 3.50 Å and all of the Pu2–Pu2 pairs at 4.95 Å", "energy_meV_per_magnetic_atom": 125}]}, "structure": {"cell": {"a": 6.989, "b": 9.91, "c": 3.495}, "sites": [["Y", "2a", 0, 0, 0], ["Pu", "2b", 0.5, 0, 0], ["Pu", "4f", 0.25, 0.25, 0.5], ["N", "4h", 0.2476, 0, 0.5], ["N", "4i", 0, 0.2494, 0]], "relaxed_in": "r²SCAN", "starting_structure": "a calculated one from the Alexandria database"}, "ground_state": {"method": "r²SCAN", "program": "dft", "energy_above_hull_meV_per_atom": 0}, "notes_on_the_results": {"notes": ["By their coarse meshes of k-points, the list's energies can be several meV off.", "The pairs that N bridges at over 140° are Pu–N–Pu at 4.95 Å (179 to 180°).", "This is the lowest state found from ten collinear starts. The list's distances and energies, per Pu, are from rougher runs with fewer k-points, on the structure relaxed from parallel spins. With the two compared states relaxed and with the full k-points, the best other state lies 55 meV per Pu higher. The list leaves out further states, from +121 up.", "Spin–orbit coupling takes the ground state's density of states at the Fermi level from 0.45 to 0.56 per eV per atom."]}}